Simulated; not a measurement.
{"material": "Hf₂Au on SiGe(001)", "family": "metallic compounds on silicon and germanium", "design": {"semiconductor": "SiGe", "face": "(001)", "contact": "Hf2Au"}, "name": "Hf₂Au on SiGe(001)", "semiconductor": "SiGe", "semiconductor_face": "(001)", "contact": "Hf2Au", "contact_structure": "relaxed from COD 1510176", "contact_space_group": "I4/mmm", "spin": "none, so any magnetic order is left out", "terminating_element": null, "segregated_element": null, "method": "Periodic cells of alternating semiconductor and contact, each with two interfaces and its own orientation of the contact, which takes the strain. The learned potential PET-MAD chose each cell's endings and arrangement. Our DFT code then relaxed all but the semiconductor's middle in r²SCAN (PAW, 480 eV). A barrier joins r²SCAN's Fermi level to the bulk's HSE06 band edges through the electrostatic potential in that middle, with spin–orbit coupling in the valence edge. It and the interface energy are means of the cell's two interfaces. The interface energy is against the bulk semiconductor and the strained contact, whose strain energy is the learned potential's, at the chemical potentials given, which are in the middle of any range that is left free, and against the pure element for any added atoms. That with no reservoir has each cell at the potentials that favour it least, of those that the two crystals allow. A relaxation has settled once its forces are under 0.12 eV/Å and the next step promises under 0.03 eV, or once they are under 0.35 eV/Å and two steps have gained under 0.03 eV.", "check_against_measurements": {"summary": "This method failed its comparison with measurements on such contacts. Against published barriers of 12 compound contacts on Si and Ge, half of them sputtered nitrides and most with one reading, it was 0.30 eV off (root mean square). The difference between two contacts was 0.36 eV off, which is worse than the 0.26 eV of predicting none, and had the right sign in only 7 of 18 pairs that differ by 0.2 eV or more. Three of the nitrides, including the worst miss, had an amorphous layer at the interface, which the calculation lacks, but it fails without them too. SiGe and interface energies are unchecked. So these values are this method's, and aren't known to be a real contact's.", "properties": {}}, "notes": ["every interface is clean and at 0 K; the search lets the outer 3 to 4 Å of each crystal mix, which for a reactive metal can take up most or all of the contact, as that may be only 11 Å thick", "the search is short and can miss the lowest arrangement, and the barriers have no image lowering or band bending", "the k-mesh is shifted to leave out the zone's centre, so states at a band's very edge aren't sampled; a negative barrier means that the Fermi level lies in the band, and its size is rough", "VASP supplied the band edges' small steps from the k-mesh to the true extrema, and the spin–orbit shift", "SiGe is an ordered crystal, which stands for the alloy with equal parts"], "caution": "Some of these results are doubtful; see the notes after them.", "electron_barrier_eV": 0.52, "hole_barrier_eV": 0.52, "hse06_band_gap_eV": 1.03, "interface_energy_J_per_m2": 0.32, "interface_energy_with_no_reservoir_J_per_m2": 0.8, "values_are": "means over the cells", "cells_without_a_result": 0, "barrier_standard_error_eV": 0.14, "barrier_standard_error_is": "from the 0.14 eV by which such a contact's cells usually scatter", "chemical_potentials_against_the_elements_eV": {"Si": 0.01, "Ge": 0.01, "Hf": -0.34, "Au": -0.7}, "cells": [{"contact_face": "(001)", "contact_strains_percent": [-4.0, -4.0], "area_angstrom2": 76.9, "formula": "Au17Ge39Hf47Si42", "electron_barrier_eV": 0.52, "hole_barrier_eV": 0.52, "interface_energy_J_per_m2": 0.32, "rough_electron_barriers_at_the_semiconductors_upper_and_lower_faces_from_the_field_in_its_middle_eV": [0.65, 0.39], "depth_of_the_deepest_atom_whose_bonding_differs_from_the_bulks_angstrom": 5.6, "k_mesh": [4, 4, 1], "largest_force_eV_per_angstrom": 0.077, "relaxation_settled": true, "thickest_mixed_layer_angstrom": 3.2, "contact_atoms": 64, "contact_atoms_over_3.6_angstrom_from_the_semiconductors": 30, "structure_from_the_learned_potential": {"lattice_angstrom": [[3.921, 7.841, 0.0], [-7.841, 3.921, 0.0], [0.287, -0.96, 38.1]], "species": ["Hf", "Hf", "Hf", "Hf", "Hf", "Hf", "Hf", "Hf", "Si", "Si", "Si", "Hf", "Hf", "Hf", "Hf", "Hf", "Si", "Hf", "Ge", "Ge", "Hf", "Hf", "Au", "Ge", "Ge", "Ge", "Si", "Si", "Si", "Si", "Si", "Ge", "Ge", "Ge", "Ge", "Ge", "Si", "Si", "Si", "Si", "Si", "Ge", "Ge", "Ge", "Ge", "Ge", "Si", "Si", "Si", "Si", "Si", "Ge", "Ge", "Ge", "Ge", "Ge", "Si", "Si", "Si", "Si", "Si", "Ge", "Ge", "Ge", "Ge", "Ge", "Si", "Si", "Si", "Si", "Si", "Ge", "Ge", "Ge", "Ge", "Ge", "Si", "Si", "Si", "Si", "Si", "Si", "Ge", "Ge", "Ge", "Ge", "Ge", "Si", "Si", "Si", "Hf", "Si", "Ge", "Ge", "Ge", "Ge", "Si", "Hf", "Hf", "Hf", "Hf", "Hf", "Hf", "Si", "Si", "Hf", "Hf", "Hf", "Hf", "Hf", "Hf", "Hf", "Hf", "Au", "Au", "Au", "Au", "Au", "Au", "Au", "Au", "Hf", "Hf", "Hf", "Hf", "Hf", "Hf", "Hf", "Hf", "Hf", "Hf", "Hf", "Hf", "Hf", "Hf", "Hf", "Hf", "Au", "Au", "Au", "Au", "Au", "Au", "Au", "Au"], "cartesian_positions_angstrom": [[2.596, 7.207, -15.375], [-3.276, 5.125, -15.282], [-0.39, 6.117, -15.227], [-2.256, 2.198, -15.224], [0.745, 3.218, -15.103], [-6.193, 4.152, -15.12], [-4.207, 7.996, -15.082], [-1.287, 8.987, -14.939], [1.687, 5.394, -13.708], [-1.337, 4.11, -13.502], [-5.165, 5.876, -13.32], [-3.644, 10.153, -13.116], [-3.924, 3.302, -12.984], [-0.293, 1.502, -12.95], [-2.33, 6.618, -12.792], [0.856, 7.841, -12.743], [-1.481, 9.055, -12.204], [1.754, 3.898, -11.57], [3.028, 7.439, -10.921], [-0.016, 5.961, -10.784], [-5.997, 3.89, -10.882], [-1.764, 3.874, -10.795], [-3.956, 5.914, -10.63], [-3.574, 8.798, -10.695], [-3.772, 1.938, -10.491], [0.075, 2.012, -10.214], [1.873, 5.978, -9.262], [-1.937, 5.96, -9.161], [-1.885, 9.683, -9.075], [-5.744, 5.933, -8.959], [-1.949, 1.948, -8.862], [1.976, 4.041, -7.665], [-5.914, 3.887, -7.642], [-1.943, 4.007, -7.621], [-1.915, 7.802, -7.607], [1.909, 7.76, -7.608], [0.002, 7.832, -6.203], [-3.932, 3.925, -6.268], [-3.919, 7.851, -6.262], [-0.032, -0.013, -6.254], [0.028, 3.936, -6.253], [-3.921, 1.96, -4.852], [-3.921, 5.881, -4.852], [-3.921, 9.802, -4.852], [0.0, 1.96, -4.852], [0.0, 5.881, -4.852], [1.96, 5.881, -3.465], [-1.96, 1.96, -3.465], [-1.96, 5.881, -3.465], [-1.96, 9.802, -3.465], [-5.881, 5.881, -3.465], [1.96, 7.841, -2.079], [-1.96, 3.921, -2.079], [-1.96, 7.841, -2.079], [-5.881, 3.921, -2.079], [1.96, 3.921, -2.079], [-3.921, 7.841, -0.693], [0.0, 0.0, -0.693], [0.0, 3.921, -0.693], [0.0, 7.841, -0.693], [-3.921, 3.921, -0.693], [-3.921, 9.802, 0.693], [0.0, 1.96, 0.693], [0.0, 5.881, 0.693], [-3.921, 1.96, 0.693], [-3.921, 5.881, 0.693], [-1.96, 5.881, 2.079], [-1.96, 9.802, 2.079], [-5.881, 5.881, 2.079], [1.96, 5.881, 2.079], [-1.96, 1.96, 2.079], [-1.96, 7.841, 3.465], [-5.881, 3.921, 3.465], [1.96, 3.921, 3.465], [1.96, 7.841, 3.465], [-1.96, 3.921, 3.465], [0.0, 3.921, 4.852], [0.0, 7.841, 4.852], [-3.921, 3.921, 4.852], [-3.921, 7.841, 4.852], [0.0, 0.0, 4.852], [-5.902, 9.554, 7.019], [-0.262, 5.879, 6.211], [-3.907, 2.031, 6.219], [-3.944, 5.836, 6.416], [-3.749, 9.821, 6.131], [0.068, 1.874, 6.338], [-5.876, 5.166, 7.917], [-1.988, 10.53, 7.65], [-1.963, 1.864, 7.731], [-0.637, 8.292, 8.384], [-2.14, 6.07, 8.192], [1.846, 7.258, 8.65], [-5.798, 7.959, 8.695], [-3.188, 8.202, 9.286], [-1.03, 3.373, 9.408], [-3.908, 11.924, 9.666], [-0.078, 5.669, 10.382], [-3.205, 4.595, 10.459], [1.602, 9.092, 10.579], [-6.583, 6.233, 10.496], [-1.805, 10.623, 10.442], [-4.904, 9.726, 10.783], [-0.894, 8.16, 11.187], [-4.031, 7.089, 11.367], [-1.056, 3.309, 12.47], [-3.922, 12.046, 12.53], [-1.964, 6.127, 12.827], [0.979, 7.123, 12.89], [-4.961, 5.098, 12.861], [-3.92, 2.31, 12.854], [-2.924, 9.048, 12.904], [-6.026, 8.064, 12.939], [-2.032, 11.059, 14.806], [-0.98, 8.111, 14.842], [1.996, 9.132, 14.706], [-4.899, 10.105, 14.761], [-3.961, 7.105, 14.855], [-2.929, 4.186, 14.825], [-0.074, 5.144, 14.828], [-6.97, 6.101, 14.759], [-0.016, 10.066, 16.783], [0.976, 7.132, 16.793], [-3.967, 12.02, 16.815], [-2.984, 9.099, 16.803], [-1.991, 6.143, 16.817], [-1.012, 3.19, 16.815], [-5.914, 8.118, 16.783], [-4.946, 5.155, 16.788], [-1.987, 11.03, 18.933], [-1.023, 8.116, 18.902], [1.921, 9.077, 18.945], [-4.92, 10.064, 18.962], [-3.953, 7.135, 18.918], [-2.981, 4.173, 18.939], [-0.019, 5.174, 18.921], [-6.877, 6.148, 18.901], [-3.874, 12.09, 20.914], [-2.932, 9.028, 21.016], [-0.075, 10.016, 20.962], [0.858, 7.146, 20.922], [-5.89, 8.068, 20.92], [-4.932, 5.176, 20.915], [-2.007, 6.167, 20.9], [-0.973, 3.2, 20.882]]}, "structure_relaxed_in_r2scan": {"lattice_angstrom": [[3.921, 7.841, 0.0], [-7.841, 3.921, 0.0], [0.32, -0.949, 38.142]], "species": ["Hf", "Hf", "Hf", "Hf", "Hf", "Hf", "Hf", "Hf", "Si", "Si", "Si", "Hf", "Hf", "Hf", "Hf", "Hf", "Si", "Hf", "Ge", "Ge", "Hf", "Hf", "Au", "Ge", "Ge", "Ge", "Si", "Si", "Si", "Si", "Si", "Ge", "Ge", "Ge", "Ge", "Ge", "Si", "Si", "Si", "Si", "Si", "Ge", "Ge", "Ge", "Ge", "Ge", "Si", "Si", "Si", "Si", "Si", "Ge", "Ge", "Ge", "Ge", "Ge", "Si", "Si", "Si", "Si", "Si", "Ge", "Ge", "Ge", "Ge", "Ge", "Si", "Si", "Si", "Si", "Si", "Ge", "Ge", "Ge", "Ge", "Ge", "Si", "Si", "Si", "Si", "Si", "Si", "Ge", "Ge", "Ge", "Ge", "Ge", "Si", "Si", "Si", "Hf", "Si", "Ge", "Ge", "Ge", "Ge", "Si", "Hf", "Hf", "Hf", "Hf", "Hf", "Hf", "Si", "Si", "Hf", "Hf", "Hf", "Hf", "Hf", "Hf", "Hf", "Hf", "Au", "Au", "Au", "Au", "Au", "Au", "Au", "Au", "Hf", "Hf", "Hf", "Hf", "Hf", "Hf", "Hf", "Hf", "Hf", "Hf", "Hf", "Hf", "Hf", "Hf", "Hf", "Hf", "Au", "Au", "Au", "Au", "Au", "Au", "Au", "Au"], "cartesian_positions_angstrom": [[2.543, 7.214, -15.38], [-3.309, 5.113, -15.304], [-0.425, 6.114, -15.27], [-2.28, 2.206, -15.237], [0.69, 3.227, -15.143], [-6.226, 4.136, -15.186], [-4.264, 7.984, -15.102], [-1.288, 8.973, -14.924], [1.618, 5.373, -13.725], [-1.355, 4.149, -13.501], [-5.216, 5.838, -13.334], [-3.67, 10.147, -13.136], [-3.977, 3.3, -13.019], [-0.274, 1.491, -12.996], [-2.442, 6.649, -12.821], [0.838, 7.816, -12.729], [-1.488, 9.049, -12.237], [1.842, 3.859, -11.606], [3.04, 7.449, -10.952], [0.048, 5.921, -10.738], [-5.973, 3.972, -10.911], [-1.809, 3.863, -10.819], [-3.866, 5.935, -10.499], [-3.581, 8.823, -10.681], [-3.836, 1.987, -10.496], [0.046, 2.012, -10.27], [1.947, 5.982, -9.231], [-1.857, 5.946, -9.104], [-1.89, 9.675, -9.062], [-5.764, 5.96, -8.949], [-1.967, 1.962, -8.87], [1.98, 4.059, -7.65], [-5.914, 3.897, -7.667], [-1.928, 4.0, -7.605], [-1.907, 7.804, -7.586], [1.924, 7.772, -7.599], [0.013, 7.835, -6.192], [-3.931, 3.924, -6.27], [-3.917, 7.843, -6.248], [-0.012, -0.007, -6.249], [0.038, 3.929, -6.232], [-3.921, 1.96, -4.852], [-3.921, 5.881, -4.852], [-3.921, 9.802, -4.852], [0.0, 1.96, -4.852], [0.0, 5.881, -4.852], [1.96, 5.881, -3.465], [-1.96, 1.96, -3.465], [-1.96, 5.881, -3.465], [-1.96, 9.802, -3.465], [-5.881, 5.881, -3.465], [1.96, 7.841, -2.079], [-1.96, 3.921, -2.079], [-1.96, 7.841, -2.079], [-5.881, 3.921, -2.079], [1.96, 3.921, -2.079], [-3.921, 7.841, -0.693], [0.0, 0.0, -0.693], [0.0, 3.921, -0.693], [0.0, 7.841, -0.693], [-3.921, 3.921, -0.693], [-3.921, 9.802, 0.693], [0.0, 1.96, 0.693], [0.0, 5.881, 0.693], [-3.921, 1.96, 0.693], [-3.921, 5.881, 0.693], [-1.96, 5.881, 2.079], [-1.96, 9.802, 2.079], [-5.881, 5.881, 2.079], [1.96, 5.881, 2.079], [-1.96, 1.96, 2.079], [-1.96, 7.841, 3.465], [-5.881, 3.921, 3.465], [1.96, 3.921, 3.465], [1.96, 7.841, 3.465], [-1.96, 3.921, 3.465], [0.0, 3.921, 4.852], [0.0, 7.841, 4.852], [-3.921, 3.921, 4.852], [-3.921, 7.841, 4.852], [0.0, 0.0, 4.852], [-5.917, 9.591, 6.982], [-0.281, 5.873, 6.187], [-3.939, 2.031, 6.226], [-3.947, 5.863, 6.406], [-3.736, 9.818, 6.14], [0.049, 1.891, 6.334], [-5.875, 5.239, 7.882], [-2.011, 10.627, 7.674], [-1.973, 1.874, 7.748], [-0.659, 8.36, 8.409], [-2.043, 6.102, 8.082], [1.85, 7.31, 8.608], [-5.785, 8.059, 8.717], [-3.211, 8.227, 9.348], [-0.963, 3.318, 9.464], [-3.911, 11.93, 9.685], [-0.107, 5.697, 10.356], [-3.157, 4.629, 10.452], [1.609, 9.066, 10.602], [-6.51, 6.224, 10.476], [-1.789, 10.659, 10.446], [-4.955, 9.771, 10.81], [-0.914, 8.152, 11.224], [-4.0, 7.112, 11.384], [-1.036, 3.29, 12.476], [-3.91, 12.081, 12.546], [-1.977, 6.14, 12.849], [0.967, 7.122, 12.912], [-4.954, 5.101, 12.842], [-3.924, 2.325, 12.851], [-2.93, 9.076, 12.914], [-6.012, 8.039, 12.965], [-2.046, 11.072, 14.81], [-0.997, 8.13, 14.861], [2.026, 9.149, 14.681], [-4.898, 10.141, 14.744], [-3.964, 7.095, 14.851], [-2.924, 4.169, 14.867], [-0.068, 5.13, 14.825], [-6.94, 6.103, 14.84], [-0.022, 10.053, 16.786], [0.97, 7.134, 16.803], [-3.976, 12.012, 16.808], [-2.987, 9.096, 16.82], [-1.984, 6.151, 16.814], [-1.011, 3.189, 16.791], [-5.908, 8.129, 16.794], [-4.938, 5.158, 16.783], [-1.989, 11.034, 18.949], [-1.028, 8.116, 18.947], [1.923, 9.087, 18.946], [-4.92, 10.064, 18.983], [-3.953, 7.133, 18.939], [-2.984, 4.176, 18.953], [-0.025, 5.165, 18.938], [-6.88, 6.144, 18.92], [-3.873, 12.071, 20.917], [-2.926, 9.008, 21.114], [-0.082, 10.008, 20.94], [0.851, 7.159, 20.93], [-5.88, 8.068, 20.894], [-4.936, 5.18, 20.95], [-2.012, 6.183, 20.912], [-0.977, 3.195, 20.912]]}}], "notes_on_the_results": {"notes": ["in its cell the two crystals have mixed, so the interface isn't abrupt: the barrier there is that of the mixed layer found, and not of the contact's own crystal and face, and the interface energy includes the heat of that reaction, as far as this thin cell and short search let it go", "the search could add or remove atoms at the chemical potentials given, as if from a reservoir, and the interface energy includes what that gained; had the two crystals been their only source, with pure elements left over, the same cells would give 0.80 J/m², or less if those elements reacted in turn"]}, "run_times": ["structure search with the learned potential PET-MAD (145 atoms): 807 s on 16 vCPUs (AMD EPYC).", "r²SCAN relaxation in our DFT code (145 atoms): 238 s on 16 vCPUs (AMD EPYC).", "r²SCAN single point in our DFT code (145 atoms): 2,929 s on 16 vCPUs (AMD EPYC)."]}